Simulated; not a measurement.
{"formula": "KIrF5", "space_group": "C2/c", "property": "Bader charges", "method": {"name": "r²SCAN, with Bader's analysis of the density", "program": "our DFT code", "known_error": "In our tests on over 100 crystals, our DFT code's and VASP's mean charges of an element differed by 0.01 e in the median, and by about 0.3 e at most, in perchlorates, where our DFT code's match a calculation with all the electrons."}, "notes": ["A Bader charge is not an oxidation state: in a salt it's usually smaller, and in an alloy it also counts how the atoms share the space.", "Our own script averages the atoms' charges, and gives any maximum of the density on a bond between two like atoms of a non-metal or metalloid to those atoms.", "The values leave out spin–orbit coupling.", "The remaining notes are on the crystal's structure and ground state.", "With spin–orbit coupling a gap in r²SCAN is usually too narrow, so it needn't be nearer the real one than the gap without.", "The magnetic orders were compared without spin–orbit coupling, which is strong on Ir, and can change which is lowest.", "r²SCAN can choose the wrong magnetic order, or give one to a crystal that really has none."], "caution": "The crystal's structure or ground state is in some doubt; see the notes after the results.", "structure": {"cell": {"a": 7.581, "b": 7.656, "c": 7.387, "beta": 94.11}, "sites": [["K", "4e", 0, 0.4708, 0.25], ["Ir", "4a", 0, 0, 0], ["F", "4e", 0, 0.1026, 0.25], ["F", "8f", -0.0675, 0.2325, 0.9286], ["F", "8f", 0.2453, -0.0579, 0.489]], "relaxed_in": "r²SCAN", "starting_structure": "a calculated one from the Alexandria database"}, "values": {"mean_charges_e": {"K": 0.92, "Ir": 2.17, "F": -0.62}, "mean_basin_volumes_Å3": {"K": 19.4, "Ir": 12.4, "F": 14.9}}, "ground_state": {"method": "r²SCAN", "program": "our DFT code", "energy_above_hull_meV_per_atom": 0, "magnetic_order": "antiferromagnetic"}, "notes_on_the_results": {"notes": ["The remaining notes are on the crystal's structure and ground state.", "The crystal's relaxation moved far from the starting structure.", "Without a U, the gap in r²SCAN of a compound with moments on an open d shell can be several times too narrow."]}, "run_times": {"this_property": ["Our DFT code, r²SCAN single point with Bader charges (28 atoms, 96 k-points, spin-polarised): 18 s on 16 vCPUs (AMD EPYC)."]}}